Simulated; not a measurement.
{"formula": "Y3MnGa3Ge2", "space_group": "P-62m", "property": "relaxed structure and formation energy", "method": {"name": "r²SCAN", "program": "dft", "known_error": "On magnetic metals in our tests, it missed measured formation enthalpies by 0.08 eV per atom and volumes by 2% on average. Its competing phases and elements may have used any of our builds. Put on one zero, their energies agreed within 0.13 meV per atom in nine of ten, but about one magnetic run in fifty ended in another state."}, "notes": ["A learned potential took the relaxation's first steps, and DFT finished it. No distortion of lower symmetry was looked for, except any that an order of spins or orbitals brings, so the crystal may be unstable against one.", "The hull is built from a list of measured and predicted phases of these elements, in the same method. Most of those were relaxed by a learned potential and then loosely by DFT, which in a few left the potential's cell as it was.", "In our tests the cohesive energies of 22 transition metals missed by 0.4 eV per atom on average, and a compound carries its elements' errors in proportion.", "The states at the Fermi level are averaged over about 0.1 eV.", "Our list of phases has no other structure of this formula, so none was compared.", "r²SCAN can give a metal moments that are too large, or that the real one lacks, and can choose the wrong order."], "values": {"formation_energy_eV_per_atom": -0.706, "energy_above_hull_meV_per_atom": 61, "cohesive_energy_eV_per_atom": 4.25, "band_gap_eV": 0.0, "states_at_fermi_level_per_eV_per_atom": 0.43, "unenhanced_sommerfeld_coefficient_mJ_per_K2_per_mol_of_atoms": 1.02, "density_g_per_cm3": 6.31, "volume_Å3_per_atom": 19.76, "magnetic_order": "antiferromagnetic", "kind_of_order_is_decided_in_this_method": true, "net_moment_μB_per_formula_unit": 0.0, "dimensions_of_bonding": 3, "is_polar": false, "nearest_neighbours_Å": {"Mn–Ga": 2.66, "Ga–Ge": 2.75, "Y–Mn": 2.9}, "neighbours": {"Y": "1 Mn at 2.90 Å, 4 Ge at 2.97 Å, 6 Ga (2 at 3.23 and 4 at 3.27 Å) and 4 Y at 3.67 Å", "Mn": "6 Ga at 2.66 Å and 3 Y at 2.90 Å", "Ga": "2 Mn at 2.66 Å, 2 Ge at 2.75 Å, 2 Ga at 2.87 Å and 6 Y (2 at 3.23 and 4 at 3.27 Å)", "Ge": "3 Ga at 2.75 Å and 6 Y at 2.97 Å"}, "lowest_mixture_of_other_formulas": [{"formula": "YGa2", "space_group": "P6/mmm", "share_of_atoms": 0.5, "formation_energy_eV_per_atom": -0.773, "structure_is_from": "the Materials Project"}, {"formula": "YMn2Ge2", "space_group": "I4/mmm", "share_of_atoms": 0.278, "formation_energy_eV_per_atom": -0.588, "structure_is_from": "the Materials Project"}, {"formula": "YGe", "space_group": "Cmcm", "share_of_atoms": 0.222, "formation_energy_eV_per_atom": -0.977, "structure_is_from": "the Materials Project"}], "energy_above_that_mixture_meV_per_atom": 61}, "structure": {"cell": {"a": 7.027, "c": 4.158}, "sites": [["Y", "3f", 0.4131, 0, 0], ["Mn", "1a", 0, 0, 0], ["Ga", "3g", 0.7645, 0, 0.5], ["Ge", "2d", "1/3", "2/3", 0.5]], "relaxed_in": "r²SCAN", "before_relaxation": {"source": "a calculated one from the Alexandria database", "space_group": "P-62m", "cell": {"a": 7.024, "c": 4.159}, "sites": [["Y", "3f", 0.411, 0, 0], ["Mn", "1a", 0, 0, 0], ["Ga", "3g", 0.7686, 0, 0.5], ["Ge", "2d", "1/3", "2/3", 0.5]]}}, "notes_on_the_results": {"notes": ["The formation energy is relative to hcp Y (ferromagnetic in r²SCAN, unlike the real metal; the moments lower that metal by about 40 meV per Y atom), antiferromagnetic δ-Mn (lower in r²SCAN than its usual form), α-Ga and diamond Ge."]}, "run_times": {"relaxation_and_ground_state": ["The learned potential PET-OMat, first guess at the structure, which DFT may not use (9 atoms): 6 s on 4 vCPUs (AMD EPYC).", "r²SCAN single point, 3 runs (9 atoms, spin-polarised): from 13 s (96 k-points) to 35 s (588 k-points) on 4 vCPUs (AMD EPYC), summing to 71 s.", "r²SCAN single point, 4 runs (18 atoms, spin-polarised): from 15 s to 29 s (both of those: 180 k-points, light settings) on 16 vCPUs (AMD EPYC), summing to 85 s.", "r²SCAN relaxation, 2 runs (spin-polarised, 5 steps): 15 s (9 atoms, 243 k-points) and 15 s (18 atoms, 135 k-points) on 16 vCPUs (AMD EPYC).", "r²SCAN single point with band energies (18 atoms, 294 k-points, bands at 78 k-points, spin-polarised): 43 s on 16 vCPUs (AMD EPYC).", "Together these used 47 vCPU-minutes."]}}